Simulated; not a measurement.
{"formula": "WOF3", "space_group": "P2_12_12_1", "property": "infrared spectrum", "method": {"name": "r²SCAN+U (U = 3 eV on W), from the harmonic vibrations at Γ and the Born charges, with those charges from Berry phases, and with the electronic permittivity in HSE06", "program": "dft", "known_error": "In our tests of r²SCAN on 200 measured infrared and Raman lines of 41 crystals, half of the frequencies were within 1.6% and nine in ten within 7%, soft ones worst, but no intensity was compared with a measurement; none of those tests was on a magnet."}, "notes": ["In our tests HSE06's electronic permittivity was 5% below the measured one in MnO, and 7 to 25% below PBEsol+U's in four oxides.", "By symmetry, the optical modes are 15A, seen in Raman spectra alone; and 14B1 + 14B2 + 14B3, seen in both Raman and infrared spectra.", "Only a few kinds of bond are examined in naming a mode's motion, so it may also stretch others.", "The lines are at their harmonic, transverse frequencies. Stability away from Γ wasn't calculated. Intensities are areas, averaged over directions and for a mole of the formula as it's written. A relative one has the largest as 100, and is null where symmetry forbids the line. Brackets give the direction of the field that is absorbed. Only the main shares of the kinetic energy are given.", "The values leave out spin–orbit coupling.", "The remaining notes are on the crystal's structure and ground state.", "The gap in r²SCAN+U may be too narrow, but a U on Mo or W can also open a gap in a crystal that is really a metal.", "The magnetic orders were compared without spin–orbit coupling, which is strong on W, and can change which is lowest.", "r²SCAN+U can choose the wrong magnetic order, or give one to a crystal that really has none.", "A U can give moments to a compound with one d electron that really has none, as it does the metal SrVO₃, and VO₂, whose ions really pair."], "values": {"infrared_active_lines": 42, "strongest_line_cm-1": 746, "its_intensity_km_per_mol": 634, "total_intensity_km_per_mol": 2876, "highest_polar_longitudinal_frequency_cm-1": 927, "lines": [{"frequency_cm-1": 38, "symmetry": "A", "relative_intensity": null, "raman_active": true, "kinetic_energy": "W 56%, F 37%"}, {"frequency_cm-1": 73, "symmetry": "A", "relative_intensity": null, "raman_active": true, "kinetic_energy": "W 55%, F 43%"}, {"frequency_cm-1": 90, "symmetry": "B1 (∥ c)", "relative_intensity": 1, "raman_active": true, "kinetic_energy": "W 50%, F 40%"}, {"frequency_cm-1": 103, "symmetry": "B2 (∥ b)", "relative_intensity": 1, "raman_active": true, "kinetic_energy": "F 65%, W 30%"}, {"frequency_cm-1": 105, "symmetry": "B3 (∥ a)", "relative_intensity": 1, "raman_active": true, "kinetic_energy": "F 48%, W 46%"}, {"frequency_cm-1": 106, "symmetry": "A", "relative_intensity": null, "raman_active": true, "kinetic_energy": "F 71%, O 19%"}, {"frequency_cm-1": 111, "symmetry": "B2 (∥ b)", "relative_intensity": 0, "raman_active": true, "kinetic_energy": "F 58%, W 40%"}, {"frequency_cm-1": 122, "symmetry": "B3 (∥ a)", "relative_intensity": 0, "raman_active": true, "kinetic_energy": "F 80%"}, {"frequency_cm-1": 133, "symmetry": "B1 (∥ c)", "relative_intensity": 2, "raman_active": true, "kinetic_energy": "F 81%, W 19%"}, {"frequency_cm-1": 133, "symmetry": "A", "relative_intensity": null, "raman_active": true, "kinetic_energy": "F 61%, W 33%"}, {"frequency_cm-1": 146, "symmetry": "B1 (∥ c)", "relative_intensity": 1, "raman_active": true, "kinetic_energy": "F 85%"}, {"frequency_cm-1": 147, "symmetry": "B2 (∥ b)", "relative_intensity": 0, "raman_active": true, "kinetic_energy": "F 45%, O 31%, W 25%"}, {"frequency_cm-1": 155, "symmetry": "A", "relative_intensity": null, "raman_active": true, "kinetic_energy": "F 79%, W 17%"}, {"frequency_cm-1": 172, "symmetry": "B2 (∥ b)", "relative_intensity": 6, "raman_active": true, "kinetic_energy": "F 77%, W 22%"}, {"frequency_cm-1": 178, "symmetry": "B3 (∥ a)", "relative_intensity": 0, "raman_active": true, "kinetic_energy": "F 65%, W 30%"}, {"frequency_cm-1": 191, "symmetry": "B3 (∥ a)", "relative_intensity": 0, "raman_active": true, "kinetic_energy": "F 90%"}, {"frequency_cm-1": 193, "symmetry": "B2 (∥ b)", "relative_intensity": 3, "raman_active": true, "kinetic_energy": "F 93%"}, {"frequency_cm-1": 198, "symmetry": "B1 (∥ c)", "relative_intensity": 0, "raman_active": true, "kinetic_energy": "W 49%, F 49%"}, {"frequency_cm-1": 209, "symmetry": "A", "relative_intensity": null, "raman_active": true, "kinetic_energy": "F 76%, W 16%"}, {"frequency_cm-1": 218, "symmetry": "B1 (∥ c)", "relative_intensity": 11, "raman_active": true, "kinetic_energy": "F 68%, W 31%"}, {"frequency_cm-1": 219, "symmetry": "B3 (∥ a)", "relative_intensity": 4, "raman_active": true, "kinetic_energy": "F 83%"}, {"frequency_cm-1": 228, "symmetry": "B2 (∥ b)", "relative_intensity": 9, "raman_active": true, "kinetic_energy": "F 61%, W 22%, O 17%"}, {"frequency_cm-1": 229, "symmetry": "A", "relative_intensity": null, "raman_active": true, "kinetic_energy": "W 42%, F 38%, O 20%"}, {"frequency_cm-1": 232, "symmetry": "B3 (∥ a)", "relative_intensity": 3, "raman_active": true, "kinetic_energy": "F 62%, W 34%"}, {"frequency_cm-1": 241, "symmetry": "A", "relative_intensity": null, "raman_active": true, "kinetic_energy": "F 86%"}, {"frequency_cm-1": 247, "symmetry": "B1 (∥ c)", "relative_intensity": 2, "raman_active": true, "kinetic_energy": "F 88%"}, {"frequency_cm-1": 252, "symmetry": "B2 (∥ b)", "relative_intensity": 8, "raman_active": true, "kinetic_energy": "O 42%, F 36%, W 23%"}, {"frequency_cm-1": 262, "symmetry": "A", "relative_intensity": null, "raman_active": true, "kinetic_energy": "O 39%, F 31%, W 30%"}, {"frequency_cm-1": 273, "symmetry": "B2 (∥ b)", "relative_intensity": 0, "raman_active": true, "kinetic_energy": "F 56%, W 28%, O 16%"}, {"frequency_cm-1": 275, "symmetry": "B3 (∥ a)", "relative_intensity": 0, "raman_active": true, "kinetic_energy": "F 60%, W 40%"}, {"frequency_cm-1": 278, "symmetry": "B1 (∥ c)", "relative_intensity": 4, "raman_active": true, "kinetic_energy": "F 95%"}, {"frequency_cm-1": 282, "symmetry": "A", "relative_intensity": null, "raman_active": true, "kinetic_energy": "O 45%, F 45%"}, {"frequency_cm-1": 303, "symmetry": "B3 (∥ a)", "relative_intensity": 6, "raman_active": true, "kinetic_energy": "F 80%"}, {"frequency_cm-1": 305, "symmetry": "B2 (∥ b)", "relative_intensity": 2, "raman_active": true, "kinetic_energy": "O 53%, F 44%"}, {"frequency_cm-1": 317, "symmetry": "B1 (∥ c)", "relative_intensity": 6, "raman_active": true, "kinetic_energy": "F 50%, W 26%, O 24%"}, {"frequency_cm-1": 338, "symmetry": "A", "relative_intensity": null, "raman_active": true, "kinetic_energy": "F 53%, O 46%"}, {"frequency_cm-1": 340, "symmetry": "B2 (∥ b)", "relative_intensity": 3, "raman_active": true, "kinetic_energy": "F 65%, O 31%"}, {"frequency_cm-1": 351, "symmetry": "B1 (∥ c)", "relative_intensity": 6, "raman_active": true, "kinetic_energy": "O 76%, F 16%"}, {"frequency_cm-1": 362, "symmetry": "B3 (∥ a)", "relative_intensity": 10, "raman_active": true, "kinetic_energy": "O 74%, F 16%"}, {"frequency_cm-1": 370, "symmetry": "B3 (∥ a)", "relative_intensity": 2, "raman_active": true, "kinetic_energy": "O 80%, F 16%"}, {"frequency_cm-1": 375, "symmetry": "B1 (∥ c)", "relative_intensity": 3, "raman_active": true, "kinetic_energy": "O 65%, F 29%"}, {"frequency_cm-1": 467, "symmetry": "A", "relative_intensity": null, "raman_active": true, "kinetic_energy": "F 95%", "motion": "stretches W–F"}, {"frequency_cm-1": 467, "symmetry": "B3 (∥ a)", "relative_intensity": 29, "raman_active": true, "kinetic_energy": "F 94%", "motion": "stretches W–F"}, {"frequency_cm-1": 469, "symmetry": "B1 (∥ c)", "relative_intensity": 48, "raman_active": true, "kinetic_energy": "F 91%", "motion": "stretches W–F"}, {"frequency_cm-1": 514, "symmetry": "B2 (∥ b)", "relative_intensity": 41, "raman_active": true, "kinetic_energy": "F 94%", "motion": "stretches W–F"}, {"frequency_cm-1": 624, "symmetry": "B1 (∥ c)", "relative_intensity": 30, "raman_active": true, "kinetic_energy": "F 90%", "motion": "stretches W–F"}, {"frequency_cm-1": 639, "symmetry": "A", "relative_intensity": null, "raman_active": true, "kinetic_energy": "F 87%", "motion": "stretches W–F"}, {"frequency_cm-1": 641, "symmetry": "B3 (∥ a)", "relative_intensity": 44, "raman_active": true, "kinetic_energy": "F 92%", "motion": "stretches W–F"}, {"frequency_cm-1": 646, "symmetry": "B1 (∥ c)", "relative_intensity": 4, "raman_active": true, "kinetic_energy": "F 90%", "motion": "stretches W–F"}, {"frequency_cm-1": 661, "symmetry": "B3 (∥ a)", "relative_intensity": 0, "raman_active": true, "kinetic_energy": "F 88%", "motion": "stretches W–F"}, {"frequency_cm-1": 664, "symmetry": "B2 (∥ b)", "relative_intensity": 1, "raman_active": true, "kinetic_energy": "F 89%", "motion": "stretches W–F"}, {"frequency_cm-1": 674, "symmetry": "A", "relative_intensity": null, "raman_active": true, "kinetic_energy": "F 84%", "motion": "stretches W–F"}, {"frequency_cm-1": 693, "symmetry": "B2 (∥ b)", "relative_intensity": 41, "raman_active": true, "kinetic_energy": "F 82%", "motion": "stretches W–F"}, {"frequency_cm-1": 746, "symmetry": "B2 (∥ b)", "relative_intensity": 100, "raman_active": true, "kinetic_energy": "O 87%", "motion": "stretches W–O"}, {"frequency_cm-1": 748, "symmetry": "A", "relative_intensity": null, "raman_active": true, "kinetic_energy": "O 85%", "motion": "stretches W–O"}, {"frequency_cm-1": 913, "symmetry": "B1 (∥ c)", "relative_intensity": 10, "raman_active": true, "kinetic_energy": "O 92%", "motion": "stretches W–O"}, {"frequency_cm-1": 920, "symmetry": "B3 (∥ a)", "relative_intensity": 6, "raman_active": true, "kinetic_energy": "O 95%", "motion": "stretches W–O"}]}, "structure": {"cell": {"a": 5.103, "b": 5.555, "c": 9.226}, "sites": [["W", "4a", 0.1521, 0.1272, 0.1424], ["O", "4a", 0.0152, 0.3785, 0.2418], ["F", "4a", 0.0286, 0.8982, 0.7407], ["F", "4a", 0.1712, 0.6448, 0.4978], ["F", "4a", 0.2394, 0.1052, 0.5097]], "relaxed_in": "r²SCAN+U (U = 3 eV on W)", "starting_structure": "a calculated one from the Materials Project"}, "ground_state": {"method": "r²SCAN+U", "program": "dft", "energy_above_hull_meV_per_atom": 0, "magnetic_order": "antiferromagnetic"}, "notes_on_the_results": {"notes": ["The Born charges, as means over directions and each element's atoms, are 5.58 for W, −1.91 for O and −1.22 for F. A line's dipole needn't follow from the mean Born charges, since their principal values run from −4.23 to −0.69 for O and from −3.25 to −0.43 for F."]}, "run_times": {"this_property": ["r²SCAN+U finite-difference Γ-point phonons with their ground state (20 atoms, 90 k-points, spin-polarised): 14 min on 16 vCPUs (AMD EPYC).", "r²SCAN+U single point with Berry-phase polarisation, 31 runs (20 atoms, 224 k-points, spin-polarised): 32 to 65 s each on 16 vCPUs (AMD EPYC), summing to 27 min.", "HSE06 single point (20 atoms, 36 k-points, spin-polarised): 7.3 min on 16 vCPUs (AMD EPYC).", "HSE06 DFPT permittivity and Born charges with their ground state (20 atoms, 36 k-points, further k-points of its own for the field's response, spin-polarised): 17 min on 32 vCPUs (AMD EPYC).", "Together these used 22 vCPU-hours."]}}